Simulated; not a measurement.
{"formula": "Na4Ca2SnP4", "space_group": "Cc", "property": "Mössbauer parameters", "of": {"nucleus": "119Sn"}, "method": {"name": "r²SCAN+rVV10", "program": "dft", "known_error": "In our tests its isomer shifts missed 27 measured ones by 0.12 mm/s on average, and its splittings were typically a quarter off, and too large for tin(II)."}, "notes": ["The parameters are for atoms at rest. Velocities are for the γ ray of 23.87 keV. The splitting has the sign of eQVzz, for the excited level's tabulated quadrupole moment Q of −132 mb (Stone, IAEA, INDC(NDS)-0833, 2021).", "The isomer shift is against CaSnO₃ or SnO₂, from the density at the nucleus by a straight line that is fitted to the measured shifts of 27 sites. How well it ranks similar crystals hasn't been tested.", "Spin–orbit coupling is left out, which can move the gradients at and beside Sn. In our tests it moved some heavy elements' by next to nothing, and Bi's in Bi₂Se₃ by over half.", "Where the asymmetry is near 1, the signs and Vzz's axis say little.", "The remaining notes are on the crystal's structure and ground state.", "The gap in r²SCAN+rVV10 is typically 20 to 30% too narrow, by our tests."], "values": {"sites": {"Sn": {"isomer_shift_mm_per_s": 1.41, "quadrupole_splitting_mm_per_s": 0.4, "Vzz_1e21_V_per_m2": -4.23, "asymmetry": 0.9, "Vzz_axis": "at 20° to its shortest bond (to P)"}}}, "structure": {"cell": {"a": 9.33, "b": 16.184, "c": 7.074, "beta": 92.34}, "sites": [["Na", "4a", 0, 0.0726, 0], ["Na", "4a", 0.0786, 0.4241, 0.5525], ["Na", "4a", 0.0862, 0.231, 0.6968], ["Na", "4a", 0.2945, 0.3556, 0.0249], ["Ca", "4a", 0.2838, 0.0265, 0.6963], ["Ca", "4a", 0.4967, 0.236, 0.7055], ["Sn", "4a", 0.296, 0.1671, 0.3157], ["P", "4a", 0.0058, 0.4107, 0.955], ["P", "4a", 0.0725, 0.0916, 0.4075], ["P", "4a", 0.2843, 0.3114, 0.4295], ["P", "4a", 0.294, 0.1617, 0.96]], "relaxed_in": "r²SCAN+rVV10", "starting_structure": "a calculated one from the Materials Project"}, "ground_state": {"method": "r²SCAN+rVV10", "program": "dft", "energy_above_hull_meV_per_atom": 0, "magnetic_order": "none"}, "notes_on_the_results": {"notes": ["By Löwdin's projections, Sn's valence shell holds 1.16 s and 2.43 p electrons, of which the p orbital along the axis of Vzz holds 0.82 electrons, and the two across it 0.81 each on average. These counts move charge from anions to cations, so they compare only between sites with like neighbours, and to about 0.03 electron. In our tests an imbalance of under 0.2 electron followed the gradient poorly. In a few test crystals an s electron was worth about +3.6 mm/s of shift, and a p electron −0.4."]}, "run_times": {"this_property": ["r²SCAN+rVV10 single point with electric field gradients (22 atoms, 80 k-points): 32 s on 16 vCPUs (Intel Xeon).", "r²SCAN+rVV10 single point (22 atoms, 80 k-points): 80 s on 16 vCPUs (Intel Xeon).", "Together these used 30 vCPU-minutes."]}}